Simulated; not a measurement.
{"material": "amorphous SiO₂/largely crystalline HfO₂ with an oxide layer of 50% Ag and 50% Ba", "family": "dipole layers between amorphous silica and largely crystalline hafnia", "design": {"dopant": "Ag", "codopant": "Ba", "share": 50}, "added_cations_1e14_per_cm2": {"Ag": 3.63, "Ba": 3.63}, "method": "Learned potentials made this structure. NEP89 quenched the two films, and PET-MAD relaxed them, and then, with every mass set to 25 u, melted the middle of the stack at 5000 K, held it at 3200 K for 4.5 ps, cooled it to 1400 K in 9 ps and then to 100 K, and relaxed it. r²SCAN at 500 eV (PAW, Γ point, dipole correction) then relaxed it for up to 12 steps, towards 0.12 eV/Å. Atoms tagged 0 stayed where the potentials put them, and those tagged 2 moved as one body. The undoped stacks' and crystalline oxides' values were calculated beforehand in the DFT code, with the same PAW files. A threshold shift is the vacuum step of a blank, which is the same stack with a layer of HfO₂, less this stack's.", "check_against_measurements": "This method missed its check: for six elements, differences between mean shifts were 0.32 V off, where 0.25 was allowed and predicting no change gives 0.44. That supports a large change's direction, and not its size. The other quantities are unchecked. No measured shift was compared for Ag. No measured shift was compared for Ba.", "limits": "There is no silicon channel, gate metal or fixed charge, and the layer was put at the interface by hand. The potentials have no explicit long-range electrostatics. PET-MAD's energies favour large dipoles more than r²SCAN's do, so it probably exaggerates differences between layers. The slab's free faces can set its gap. The melt's height is fixed by an assumed volume for each oxide, which the added thickness mostly repeats.", "note": "This is one small glass. Its step scatters from glass to glass by 0.6 to 1.2 V, depending on the layer, so only the mean of many is a prediction. A state's shares are as the DFT code divides it among the atoms, and another division would give other shares.", "zero_of_the_shifts": "The blank only adds HfO₂ to HfO₂, which should shift nothing, yet its vacuum step lies 0.26 ± 0.05 V from that of the stack with no layer, for an unknown cause. So the zero of these shifts is unsure by about that much, and those from the blank were mostly more negative than the measured ones.", "threshold_shift_of_all_cells_V": {"mean": -1.157, "standard_error": 0.089, "cells": 121, "mean_from_the_stack_with_no_layer": -0.899}, "r2SCAN": {"vacuum_step_hafnia_less_silica_eV": -0.855, "slab_gap_eV": 3.106, "highest_filled_state_shares": {"Si": 0.02, "O": 0.42, "Hf": 0.0, "Ag": 0.55, "Ba": 0.0}, "lowest_empty_state_shares": {"Si": 0.06, "O": 0.48, "Hf": 0.02, "Ag": 0.36, "Ba": 0.07}, "threshold_shift_V": -0.998, "largest_force_left_eV_per_angstrom": 0.093, "dopants": {"Ag": {"effective_coordination_number": 3.11, "oxygen_bond_angstrom": 2.27, "share_of_its_oxygens_on_Si": 0.8, "share_of_its_oxygens_on_Hf": 0.2}, "Ba": {"effective_coordination_number": 5.77, "oxygen_bond_angstrom": 2.71, "share_of_its_oxygens_on_Si": 0.67, "share_of_its_oxygens_on_Hf": 0.52}}, "Si_O_Si_bridges": 41, "oxygens_on_one_Si": 14, "O_O_bonds": 0}, "structure_from_the_learned_potentials": {"cell_angstrom": [10.5, 10.5, 29.0], "elements": "Si Si Si O O O O O Si O O O O O O O O O Si O Si O O O Si O O O O O Si O Si O O Si Si O Si Si Si O O O Si O O O Si O O Si O Si Si O O O O O O O O Si O O O Si Si O Si Si Hf O O Hf Hf O Hf O O O O O O Hf O Hf O Hf Hf O O Hf Hf O O O O Hf O O Hf O O O O Hf Hf Hf O Hf O O O O O Hf O O O O O Hf O Hf Hf O Hf O O O Hf O Hf O O O O O Hf O O O O O O O Ag Ba Ag Ba Ag Ba O O Ag Ba", "tags": "10100011001001011011010010101011010110001111011001101101000110010101100012212221222112122222121212221112112111221111212111212122111122222121112111111111111111", "positions_angstrom": [[5.519, 9.595, 10.623], [5.356, 6.507, 5.854], [5.594, 1.5, 9.123], [4.18, 5.397, 5.693], [1.628, 4.806, 5.621], [1.114, 8.47, 7.788], [6.357, 7.958, 16.374], [4.184, 5.39, 13.609], [8.049, 5.33, 6.066], [6.78, 2.412, 8.519], [9.286, 2.917, 13.677], [6.089, 2.103, 6.002], [2.906, 4.525, 7.917], [9.66, 5.639, 14.234], [0.042, 10.028, 5.989], [0.004, 4.625, 11.966], [4.001, 7.337, 15.343], [6.75, 5.894, 5.261], [3.019, 5.553, 9.216], [6.351, 9.428, 11.942], [1.043, 8.726, 6.196], [5.453, 8.126, 9.809], [2.514, 9.02, 5.637], [9.442, 9.755, 8.322], [0.844, 1.721, 9.444], [4.476, 9.098, 7.54], [4.006, 10.148, 10.892], [7.927, 3.803, 6.574], [2.923, 1.734, 12.303], [8.487, 1.21, 6.771], [0.323, 4.651, 10.38], [2.352, 1.234, 9.707], [0.017, 8.71, 8.946], [1.884, 9.655, 15.318], [3.513, 2.834, 5.98], [3.453, 1.196, 10.911], [9.297, 4.394, 13.082], [0.571, 7.324, 5.535], [4.574, 1.642, 6.353], [4.758, 7.742, 8.374], [0.278, 6.739, 14.755], [10.41, 1.098, 10.626], [4.803, 2.086, 10.423], [1.754, 6.099, 14.707], [0.358, 5.767, 5.974], [0.749, 3.289, 9.687], [0.643, 9.156, 10.372], [5.62, 6.753, 7.437], [9.351, 6.058, 8.5], [1.546, 5.657, 10.007], [9.326, 5.024, 9.735], [4.083, 9.208, 5.959], [4.173, 5.217, 10.268], [0.64, 9.55, 14.255], [9.804, 0.37, 7.193], [9.56, 7.448, 9.297], [4.896, 7.964, 5.235], [0.142, 5.61, 7.595], [4.504, 1.344, 7.958], [6.247, 0.091, 9.548], [0.31, 8.011, 13.72], [0.369, 1.413, 7.898], [4.37, 0.25, 5.536], [3.357, 5.875, 14.888], [9.456, 5.36, 5.239], [9.06, 9.777, 11.968], [3.315, 7.041, 8.54], [10.499, 10.208, 11.468], [5.428, 8.166, 15.049], [8.207, 6.273, 7.386], [3.06, 4.377, 6.294], [7.349, 2.369, 6.983], [6.608, 7.515, 18.296], [9.9, 5.032, 23.709], [6.403, 7.839, 23.764], [7.957, 10.388, 19.597], [1.154, 8.99, 23.333], [9.902, 10.282, 23.71], [8.151, 3.74, 23.338], [0.008, 0.732, 17.521], [1.152, 7.52, 21.943], [1.15, 4.996, 21.751], [2.901, 5.033, 23.705], [5.105, 0.888, 17.646], [6.237, 7.473, 13.86], [2.902, 1.157, 22.235], [6.296, 1.131, 20.036], [8.154, 8.989, 23.338], [6.399, 2.59, 23.765], [6.401, 1.153, 22.24], [1.151, 3.74, 23.333], [8.149, 2.269, 21.951], [6.589, 3.825, 19.564], [2.903, 6.407, 22.235], [8.215, 5.093, 19.604], [4.66, 10.246, 21.752], [3.021, 1.816, 16.001], [2.903, 7.843, 23.76], [4.657, 4.997, 21.753], [4.652, 3.74, 23.335], [4.356, 3.502, 18.302], [1.489, 2.598, 18.872], [1.075, 0.509, 19.337], [8.152, 7.52, 21.949], [4.895, 6.474, 18.203], [7.599, 3.196, 16.753], [8.151, 4.993, 21.755], [3.603, 10.498, 16.2], [10.038, 9.252, 17.078], [2.384, 3.399, 17.073], [4.654, 7.521, 21.947], [9.9, 1.154, 22.238], [2.853, 5.641, 20.053], [0.82, 9.144, 18.602], [0.518, 3.129, 16.202], [7.909, 6.055, 17.902], [8.151, 10.244, 21.755], [6.295, 2.443, 18.151], [6.401, 5.03, 23.712], [5.026, 9.751, 14.99], [6.515, 6.318, 20.141], [3.458, 9.594, 17.987], [1.15, 10.246, 21.751], [9.52, 2.531, 17.346], [9.905, 7.842, 23.761], [4.632, 10.442, 19.423], [4.656, 8.99, 23.336], [1.15, 2.269, 21.944], [0.954, 4.495, 19.688], [2.947, 0.795, 20.126], [8.452, 8.939, 18.233], [9.998, 5.962, 20.12], [6.403, 6.404, 22.239], [4.652, 2.271, 21.945], [9.901, 6.405, 22.236], [6.402, 10.28, 23.714], [2.903, 10.283, 23.703], [7.988, 1.204, 18.131], [2.9, 2.593, 23.759], [6.203, 9.121, 19.499], [4.766, 5.035, 19.563], [1.382, 5.025, 17.908], [9.902, 2.592, 23.762], [9.792, 0.796, 20.151], [3.477, 4.811, 16.081], [7.818, 4.873, 12.602], [10.449, 7.412, 16.206], [9.803, 10.007, 15.098], [4.666, 6.9, 11.954], [7.726, 0.628, 13.539], [1.107, 2.318, 13.983], [7.028, 5.343, 15.358], [3.557, 3.572, 12.896], [2.432, 7.239, 17.778], [9.549, 3.641, 19.01], [0.899, 10.37, 12.852], [5.992, 4.484, 11.298], [8.03, 7.479, 11.862]]}, "structure_after_r2SCAN": {"cell_angstrom": [10.5, 10.5, 29.0], "elements": "Si Si Si O O O O O Si O O O O O O O O O Si O Si O O O Si O O O O O Si O Si O O Si Si O Si Si Si O O O Si O O O Si O O Si O Si Si O O O O O O O O Si O O O Si Si O Si Si Hf O O Hf Hf O Hf O O O O O O Hf O Hf O Hf Hf O O Hf Hf O O O O Hf O O Hf O O O O Hf Hf Hf O Hf O O O O O Hf O O O O O Hf O Hf Hf O Hf O O O Hf O Hf O O O O O Hf O O O O O O O Ag Ba Ag Ba Ag Ba O O Ag Ba", "tags": "10100011001001011011010010101011010110001111011001101101000110010101100012212221222112122222121212221112112111221111212111212122111122222121112111111111111111", "positions_angstrom": [[5.559, 9.52, 10.571], [5.356, 6.507, 5.854], [5.614, 1.456, 9.112], [4.18, 5.397, 5.693], [1.628, 4.806, 5.621], [1.114, 8.47, 7.788], [6.24, 7.537, 16.143], [4.054, 5.133, 13.35], [8.049, 5.33, 6.066], [6.78, 2.412, 8.519], [9.117, 2.69, 13.505], [6.089, 2.103, 6.002], [2.906, 4.525, 7.917], [9.495, 5.365, 14.092], [0.042, 10.028, 5.989], [-0.02, 4.432, 11.901], [3.872, 6.969, 15.153], [6.75, 5.894, 5.261], [2.995, 5.551, 9.201], [6.311, 9.358, 11.932], [1.043, 8.726, 6.196], [5.536, 8.062, 9.763], [2.514, 9.02, 5.637], [9.442, 9.755, 8.322], [0.868, 1.696, 9.428], [4.476, 9.098, 7.54], [4.008, 9.993, 10.731], [7.927, 3.803, 6.574], [2.88, 1.425, 12.242], [8.487, 1.21, 6.771], [0.333, 4.597, 10.334], [2.359, 1.144, 9.62], [0.017, 8.71, 8.946], [1.663, 9.224, 15.207], [3.513, 2.834, 5.98], [3.443, 1.021, 10.82], [9.195, 4.163, 12.912], [0.571, 7.324, 5.535], [4.574, 1.642, 6.353], [4.758, 7.742, 8.374], [0.139, 6.446, 14.542], [10.444, 1.107, 10.635], [4.789, 1.966, 10.424], [1.615, 5.824, 14.437], [0.358, 5.767, 5.974], [0.831, 3.273, 9.62], [0.661, 9.16, 10.347], [5.62, 6.753, 7.437], [9.351, 6.058, 8.5], [1.53, 5.654, 10.007], [9.338, 4.988, 9.701], [4.083, 9.208, 5.959], [4.147, 5.163, 10.224], [0.449, 9.247, 14.118], [9.804, 0.37, 7.193], [9.569, 7.44, 9.299], [4.896, 7.964, 5.235], [0.142, 5.61, 7.595], [4.504, 1.344, 7.958], [6.288, 0.051, 9.522], [0.103, 7.732, 13.509], [0.369, 1.413, 7.898], [4.37, 0.25, 5.536], [3.204, 5.541, 14.636], [9.456, 5.36, 5.239], [8.975, 9.747, 11.825], [3.315, 7.041, 8.54], [10.434, 10.18, 11.417], [5.297, 7.793, 14.843], [8.207, 6.273, 7.386], [3.06, 4.377, 6.294], [7.349, 2.369, 6.983], [6.468, 7.001, 18.044], [9.735, 4.433, 23.426], [6.239, 7.24, 23.482], [7.8, 9.886, 19.325], [0.989, 8.391, 23.051], [9.737, 9.683, 23.427], [7.986, 3.14, 23.055], [-0.114, 0.337, 17.292], [0.987, 6.921, 21.66], [0.986, 4.396, 21.468], [2.736, 4.433, 23.422], [4.914, 0.39, 17.384], [6.094, 7.137, 13.623], [2.737, 0.557, 21.952], [6.139, 0.604, 19.744], [7.989, 8.39, 23.055], [6.234, 1.99, 23.482], [6.236, 0.554, 21.957], [0.986, 3.141, 23.05], [7.985, 1.669, 21.669], [6.432, 3.287, 19.236], [2.738, 5.807, 21.952], [8.061, 4.547, 19.3], [4.495, 9.646, 21.469], [2.881, 1.352, 15.761], [2.738, 7.243, 23.477], [4.492, 4.397, 21.47], [4.487, 3.141, 23.052], [4.203, 3.03, 17.962], [1.432, 2.158, 18.64], [0.919, 0.09, 19.09], [7.988, 6.92, 21.666], [4.757, 5.958, 17.914], [7.36, 2.626, 16.346], [7.986, 4.394, 21.472], [3.452, 10.037, 15.994], [9.899, 8.853, 16.883], [2.269, 2.961, 16.796], [4.49, 6.921, 21.664], [9.735, 0.555, 21.955], [2.701, 5.123, 19.77], [0.711, 8.734, 18.356], [0.384, 2.673, 15.93], [7.746, 5.525, 17.607], [7.986, 9.644, 21.472], [6.137, 1.908, 17.836], [6.236, 4.431, 23.429], [4.883, 9.367, 14.779], [6.366, 5.767, 19.856], [3.373, 9.033, 17.735], [0.985, 9.646, 21.468], [9.321, 2.052, 16.952], [9.74, 7.242, 23.478], [4.486, 9.896, 19.166], [4.491, 8.391, 23.053], [0.985, 1.67, 21.661], [0.811, 3.99, 19.382], [2.805, 0.257, 19.855], [8.333, 8.422, 18.025], [9.821, 5.413, 19.844], [6.238, 5.804, 21.956], [4.488, 1.671, 21.663], [9.736, 5.806, 21.954], [6.238, 9.681, 23.431], [2.738, 9.683, 23.421], [7.837, 0.682, 17.814], [2.735, 1.993, 23.476], [6.064, 8.595, 19.243], [4.619, 4.515, 19.263], [1.228, 4.557, 17.614], [9.737, 1.992, 23.48], [9.613, 0.289, 19.881], [3.289, 4.403, 15.762], [7.753, 4.679, 12.372], [10.333, 7.06, 16.009], [9.588, 9.674, 14.932], [4.611, 6.814, 11.844], [7.565, 0.488, 13.51], [1.031, 2.049, 13.785], [6.796, 4.896, 15.074], [3.432, 3.317, 12.699], [2.265, 6.769, 17.549], [9.393, 3.132, 18.61], [0.798, 10.188, 12.827], [5.958, 4.407, 11.163], [8.038, 7.376, 11.848]]}, "run_times": ["melt and quench of 2 cells with the learned potential PET-MAD, 64 runs (158 atoms): 1,926 to 5,491 s each on 4 vCPUs (AMD EPYC, Intel Xeon).", "r²SCAN relaxation, 122 runs (158 atoms): 113 to 1,238 s each on 16 vCPUs (AMD EPYC, Intel Xeon).", "HSE06 single point, 3 runs (158 atoms): 436 to 869 s each on 16 vCPUs (AMD EPYC, Intel Xeon)."]}